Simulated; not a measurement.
{"formula": "Co4GaGe3", "space_group": "R3", "property": "plasma frequency and Fermi velocity", "method": {"name": "r²SCAN", "program": "The DFT code and BoltzTraP2 26.3.1", "known_error": "In our tests on 28 metals, its plasma frequencies missed the measured ones by 13% in the median and were mostly too high, most of all in the magnets Fe and FeSn, at 1.7 and 2.6 times the measured."}, "notes": ["BoltzTraP2 interpolated the bands from 342 irreducible k-points. The sums over the Fermi surface are at 300 K, without spin–orbit coupling. The plasma frequency is Drude's, unscreened. All electrons are taken to have one mean free path λ, which isn't calculated. Correlations that make electrons heavier are left out.", "These are the figures of the magnetic order that is given, and can change much with that order.", "The remaining notes are on the crystal's structure and ground state.", "r²SCAN puts the magnetic metals Cr, Fe and Co too low in energy beside many of their compounds, so one that has been made can seem unstable, most of all where that element is among its competing phases.", "r²SCAN can give a metal moments that are too large, or that the real one lacks, and can choose the wrong order."], "structure": {"cell": {"a": 6.487, "c": 8.068}, "sites": [["Co", "3a", 0, 0, 0], ["Co", "9b", 0.0124, 0.2566, 0.4792], ["Ga", "3a", 0, 0, 0.7016], ["Ge", "9b", 0.1021, 0.713, 0.913]], "relaxed_in": "r²SCAN", "starting_structure": "a calculated one from the Materials Project"}, "values": {"plasma_frequency_eV": 2.72, "rms_fermi_velocity_1e5_m_per_s": 4.24, "resistivity_times_mean_free_path_1e-16_ohm_m2": 31.9, "lowest_plasma_frequency_eV": 2.68, "highest_plasma_frequency_eV": 2.81, "resistivity_times_mean_free_path_along_best_axis_1e-16_ohm_m2": 28.7, "resistivity_times_mean_free_path_along_worst_axis_1e-16_ohm_m2": 33.8, "spin_polarisation_of_current_percent": 100}, "ground_state": {"method": "r²SCAN", "program": "dft", "energy_above_hull_meV_per_atom": 39, "magnetic_order": "ferromagnetic"}, "notes_on_the_results": {"notes": ["The plasma frequency is 2.68 eV in the ab plane and 2.81 along c, with a root mean square of 2.72.", "The resistivity times λ is 33.8 × 10⁻¹⁶ Ω m² in the ab plane and 28.7 along c, with a harmonic mean of 31.9.", "The mean plasma frequency is 2.72 eV for the majority spin and 0.01 eV for the minority spin, which add in squares. In these sums the two spins have 0.19 and 0.00 states per eV and atom. With one relaxation time, the current's spin polarisation is 100%, in favour of the majority spin."]}, "run_times": {"this_property": ["r²SCAN single point with band energies, 3 runs (8 atoms, 896 k-points, spin-polarised): from 28 s (bands at 120 k-points) to 50 s (bands at 320 k-points) on 16 vCPUs (AMD EPYC), summing to 2.0 min.", "BoltzTraP2, band interpolation and Boltzmann transport, 2 runs (8 atoms): 4 s (5 bands, 120 irreducible k-points) and 4 s (6 bands, 342 irreducible k-points) on 4 vCPUs (AMD EPYC).", "Together these used 32 vCPU-minutes."]}}